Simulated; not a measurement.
{"material": "amorphous SiO₂/largely crystalline HfO₂ with an oxide layer of 50% Sm and 50% V", "family": "dipole layers between amorphous silica and largely crystalline hafnia", "design": {"dopant": "Sm", "codopant": "V", "share": 50}, "added_cations_1e14_per_cm2": {"Sm": 3.63, "V": 3.63}, "method": "Learned potentials made this structure. NEP89 quenched the two films, and PET-MAD relaxed them, and then, with every mass set to 25 u, melted the middle of the stack at 5000 K, held it at 3200 K for 4.5 ps, cooled it to 1400 K in 9 ps and then to 100 K, and relaxed it. r²SCAN in our DFT code at 500 eV (PAW, Γ point, dipole correction) then relaxed it for up to 12 steps, towards 0.12 eV/Å. Atoms tagged 0 stayed where the potentials put them, and those tagged 2 moved as one body. The undoped stacks' and crystalline oxides' values were calculated beforehand in our DFT code, with the same PAW files. A threshold shift is the vacuum step of a blank, which is the same stack with a layer of HfO₂, less this stack's. The learned potential is poor for open 4f shells, so it melted Y in place of Sm, and only the DFT relaxation tells the two apart. There Sm is trivalent, with its 4f electrons held in the core, so their levels are left out of the gap.", "check_against_measurements": "This method missed its check: for six elements, differences between mean shifts were 0.32 V off, where 0.25 was allowed and predicting no change gives 0.44. That supports a large change's direction, and not its size. The other quantities are unchecked. No measured shift was compared for Sm. No measured shift was compared for V.", "limits": "There is no silicon channel, gate metal or fixed charge, and the layer was put at the interface by hand. The potentials have no explicit long-range electrostatics. PET-MAD's energies favour large dipoles more than r²SCAN's do, so it probably exaggerates differences between layers. The slab's free faces can set its gap. The melt's height is fixed by an assumed volume for each oxide, which the added thickness mostly repeats.", "note": "This is one small glass. Its step scatters from glass to glass by 0.6 to 1.2 V, depending on the layer, so only the mean of many is a prediction. A state's shares are as our DFT code divides it among the atoms, and another division would give other shares.", "caution": "Some of these results are doubtful; see the notes after them.", "zero_of_the_shifts": "The blank only adds HfO₂ to HfO₂, which should shift nothing, yet its vacuum step lies 0.26 ± 0.05 V from that of the stack with no layer, for an unknown cause. So the zero of these shifts is unsure by about that much, and those from the blank were mostly more negative than the measured ones. This layer's mean shift is negative from the blank and positive from the stack with no layer, so the calculation doesn't show which way it moves a threshold.", "threshold_shift_of_all_cells_V": {"mean": -0.241, "standard_error": 0.066, "cells": 127, "mean_from_the_stack_with_no_layer": 0.026}, "r2SCAN": {"vacuum_step_hafnia_less_silica_eV": -1.464, "slab_gap_eV": 2.463, "highest_filled_state_shares": {"O": 0.94, "Si": 0.03, "Hf": 0.0, "V": 0.01, "Sm": 0.03}, "lowest_empty_state_shares": {"O": 0.23, "Si": 0.0, "Hf": 0.02, "V": 0.74, "Sm": 0.0}, "threshold_shift_V": -0.393, "largest_force_left_eV_per_angstrom": 0.071, "dopants": {"Sm": {"effective_coordination_number": 5.02, "oxygen_bond_angstrom": 2.325, "share_of_its_oxygens_on_Si": 0.58, "share_of_its_oxygens_on_Hf": 0.21}, "V": {"effective_coordination_number": 3.59, "oxygen_bond_angstrom": 1.71, "share_of_its_oxygens_on_Si": 0.21, "share_of_its_oxygens_on_Hf": 0.29}}, "Si_O_Si_bridges": 41, "oxygens_on_one_Si": 14, "O_O_bonds": 0}, "structure_from_the_learned_potentials": {"cell_angstrom": [10.5, 10.5, 30.0], "elements": "O O Si O Si O O O O O Si Si O O O O O O O Si O O Si O O O O O Si O O O O Si O Si O Si O O Si O O O Si O O O Si O Si Si Si Si Si O O O O O O O O O Si Si Si Si O Si O Si Hf O O O Hf Hf O O O O O O Hf Hf O O O O O O O O O O O O O O O Hf Hf O O Hf Hf O O Hf Hf O O O Hf O O Hf Hf Hf O Hf O O O O O Hf O O Hf Hf O Hf O O O O Hf Hf O O Hf Hf O O O O V Sm V Sm O O Sm O O O O O O O O V O Sm V O", "tags": "000100110111100000111011001101010000010101100100101111111100111110000000112212212121222121111221222222112111122221221122112121122211211112121112111111111111111111111111", "positions_angstrom": [[3.497, 2.172, 6.489], [4.709, 10.22, 8.816], [0.591, 2.062, 8.851], [7.394, 2.575, 9.522], [2.102, 1.363, 6.499], [1.678, 7.81, 5.391], [1.0, 2.086, 10.386], [4.329, 4.521, 13.084], [9.574, 1.588, 8.507], [8.506, 0.618, 10.834], [6.023, 3.394, 9.378], [7.55, 6.504, 11.852], [5.291, 3.818, 10.746], [1.025, 2.388, 5.833], [9.637, 4.157, 6.582], [4.038, 8.484, 6.043], [7.383, 0.137, 8.458], [5.687, 0.768, 6.649], [8.238, 7.15, 10.526], [4.85, 5.068, 11.671], [0.101, 6.125, 10.519], [10.448, 8.305, 9.124], [4.799, 10.066, 10.446], [8.096, 5.047, 12.275], [1.365, 6.654, 7.771], [8.922, 6.267, 8.202], [5.975, 6.206, 11.646], [2.344, 7.861, 10.06], [2.509, 8.99, 6.149], [6.862, 8.556, 15.338], [2.26, 10.498, 5.624], [3.523, 10.414, 11.394], [4.19, 7.248, 8.419], [8.236, 1.189, 9.326], [9.948, 6.637, 5.856], [6.011, 10.142, 7.79], [7.526, 5.428, 6.162], [3.895, 7.353, 9.999], [5.747, 3.474, 6.563], [6.729, 5.9, 15.079], [4.978, 2.168, 7.103], [7.962, 6.783, 17.096], [1.729, 4.012, 12.216], [4.911, 2.234, 8.746], [9.001, 5.64, 6.71], [2.142, 8.284, 18.439], [5.216, 6.1, 6.524], [1.629, 1.094, 8.047], [0.751, 2.721, 11.865], [0.963, 3.523, 8.21], [6.775, 8.834, 13.731], [9.56, 6.928, 9.577], [7.346, 0.801, 11.983], [2.804, 2.213, 17.029], [6.674, 7.139, 16.158], [3.665, 5.97, 10.885], [4.918, 8.427, 10.628], [1.223, 1.671, 12.972], [6.573, 4.87, 8.616], [2.074, 9.091, 7.701], [7.361, 2.335, 12.533], [5.996, 0.42, 11.119], [9.704, 3.141, 11.831], [2.316, 2.859, 18.475], [8.484, 3.539, 12.803], [6.244, 4.941, 7.009], [4.938, 7.596, 7.051], [1.471, 7.997, 8.697], [6.199, 8.6, 7.323], [1.042, 6.544, 6.172], [1.518, 5.007, 5.889], [0.704, 3.779, 6.608], [9.858, 9.048, 20.475], [6.435, 10.409, 19.035], [6.337, 6.553, 22.794], [9.837, 4.03, 22.604], [6.321, 3.813, 20.507], [8.087, 5.438, 23.086], [8.083, 9.317, 24.54], [8.116, 10.439, 20.956], [6.337, 4.028, 22.602], [8.138, 5.178, 20.96], [2.837, 6.552, 22.796], [9.812, 7.732, 18.925], [4.586, 5.438, 23.086], [1.085, 0.19, 23.072], [8.09, 6.878, 24.606], [9.778, 2.434, 18.927], [9.836, 1.309, 22.786], [4.624, 10.348, 20.953], [8.111, 7.93, 20.791], [1.396, 8.648, 15.91], [6.437, 7.666, 18.976], [4.584, 9.318, 24.544], [4.587, 6.877, 24.609], [1.064, 5.204, 20.84], [6.334, 9.281, 22.59], [4.585, 4.064, 24.555], [9.837, 6.555, 22.784], [4.584, 1.622, 24.601], [9.837, 9.284, 22.588], [6.337, 8.027, 24.177], [4.843, 6.338, 18.844], [4.604, 5.14, 20.878], [2.837, 9.278, 22.59], [8.144, 6.543, 19.261], [9.826, 3.842, 20.466], [1.146, 2.69, 20.69], [4.469, 2.667, 20.408], [1.086, 5.438, 23.085], [9.837, 8.025, 24.171], [1.087, 4.064, 24.557], [1.086, 1.621, 24.603], [4.377, 7.878, 20.229], [2.837, 8.027, 24.177], [2.836, 1.305, 22.785], [9.799, 5.192, 18.945], [4.764, 1.062, 19.243], [9.837, 2.771, 24.184], [6.336, 2.77, 24.182], [6.494, 5.189, 19.095], [0.98, 1.283, 19.255], [8.085, 4.064, 24.558], [0.147, 6.502, 14.18], [2.835, 4.028, 22.601], [1.125, 7.861, 20.695], [9.823, 10.47, 18.984], [4.585, 0.189, 23.07], [1.082, 6.877, 24.606], [6.336, 1.305, 22.788], [8.15, 1.199, 19.38], [2.804, 4.015, 20.36], [8.086, 1.622, 24.605], [2.769, 9.068, 20.455], [1.049, 10.452, 20.901], [5.177, 6.934, 16.831], [3.822, 9.484, 16.689], [1.085, 9.316, 24.543], [0.954, 6.51, 19.088], [8.086, 0.192, 23.071], [6.434, 2.374, 18.789], [1.755, 0.88, 17.039], [6.307, 8.972, 20.479], [2.836, 2.771, 24.18], [8.887, 3.674, 14.331], [8.049, 2.649, 20.77], [7.526, 3.736, 16.926], [4.842, 4.438, 17.386], [5.937, 3.177, 16.989], [1.454, 6.189, 12.116], [3.569, 9.501, 12.974], [4.606, 5.177, 15.258], [2.739, 3.084, 15.685], [5.562, 3.049, 15.365], [8.87, 5.119, 15.833], [3.307, 0.21, 14.069], [2.88, 0.127, 19.092], [7.402, 10.263, 13.237], [5.18, 8.831, 13.339], [7.615, 7.665, 12.983], [4.358, 1.732, 17.332], [2.681, 6.238, 14.957], [2.453, 8.256, 12.935], [2.322, 9.533, 17.142], [0.604, 6.117, 16.819], [3.023, 2.466, 13.627], [1.22, 6.909, 15.438], [2.854, 5.597, 18.981]]}, "structure_after_r2SCAN": {"cell_angstrom": [10.5, 10.5, 30.0], "elements": "O O Si O Si O O O O O Si Si O O O O O O O Si O O Si O O O O O Si O O O O Si O Si O Si O O Si O O O Si O O O Si O Si Si Si Si Si O O O O O O O O O Si Si Si Si O Si O Si Hf O O O Hf Hf O O O O O O Hf Hf O O O O O O O O O O O O O O O Hf Hf O O Hf Hf O O Hf Hf O O O Hf O O Hf Hf Hf O Hf O O O O O Hf O O Hf Hf O Hf O O O O Hf Hf O O Hf Hf O O O O V Sm V Sm O O Sm O O O O O O O O V O Sm V O", "tags": "000100110111100000111011001101010000010101100100101111111100111110000000112212212121222121111221222222112111122221221122112121122211211112121112111111111111111111111111", "positions_angstrom": [[3.497, 2.172, 6.489], [4.709, 10.22, 8.816], [0.591, 2.062, 8.851], [7.398, 2.574, 9.506], [2.102, 1.363, 6.499], [1.678, 7.81, 5.391], [1.03, 2.02, 10.373], [4.33, 4.561, 12.982], [9.574, 1.588, 8.507], [8.538, 0.628, 10.826], [6.035, 3.391, 9.352], [7.576, 6.547, 11.817], [5.317, 3.824, 10.718], [1.025, 2.388, 5.833], [9.637, 4.157, 6.582], [4.038, 8.484, 6.043], [7.383, 0.137, 8.458], [5.687, 0.768, 6.649], [8.238, 7.198, 10.487], [4.886, 5.104, 11.594], [0.08, 6.102, 10.476], [10.448, 8.305, 9.124], [4.816, 10.123, 10.449], [8.129, 5.09, 12.222], [1.365, 6.654, 7.771], [8.922, 6.267, 8.202], [6.002, 6.245, 11.614], [2.341, 7.879, 10.061], [2.509, 8.99, 6.149], [6.978, 8.596, 15.288], [2.26, 10.498, 5.624], [3.586, 10.541, 11.438], [4.19, 7.248, 8.419], [8.236, 1.189, 9.326], [9.948, 6.637, 5.856], [6.011, 10.142, 7.79], [7.526, 5.428, 6.162], [3.897, 7.398, 9.986], [5.747, 3.474, 6.563], [6.876, 5.913, 14.991], [4.978, 2.168, 7.103], [8.119, 6.83, 16.985], [1.756, 3.963, 12.118], [4.911, 2.234, 8.746], [9.001, 5.64, 6.71], [2.346, 8.327, 18.278], [5.216, 6.1, 6.524], [1.629, 1.094, 8.047], [0.736, 2.696, 11.819], [0.963, 3.523, 8.21], [6.845, 8.888, 13.695], [9.558, 6.936, 9.558], [7.385, 0.85, 11.965], [2.98, 2.27, 16.873], [6.821, 7.149, 16.054], [3.708, 5.989, 10.814], [4.878, 8.484, 10.658], [1.173, 1.676, 12.963], [6.573, 4.87, 8.616], [2.074, 9.091, 7.701], [7.395, 2.39, 12.494], [6.037, 0.462, 11.098], [9.71, 3.174, 11.69], [2.521, 2.909, 18.322], [8.54, 3.584, 12.721], [6.244, 4.941, 7.009], [4.938, 7.596, 7.051], [1.471, 7.997, 8.697], [6.199, 8.6, 7.323], [1.042, 6.544, 6.172], [1.518, 5.007, 5.889], [0.704, 3.779, 6.608], [10.042, 9.104, 20.287], [6.603, 10.444, 18.83], [6.522, 6.607, 22.598], [10.022, 4.084, 22.408], [6.496, 3.841, 20.311], [8.272, 5.492, 22.89], [8.268, 9.371, 24.344], [8.293, 10.509, 20.751], [6.522, 4.082, 22.406], [8.344, 5.231, 20.775], [3.022, 6.606, 22.6], [9.997, 7.772, 18.766], [4.771, 5.492, 22.89], [1.27, 0.244, 22.876], [8.275, 6.932, 24.41], [9.968, 2.487, 18.73], [10.021, 1.363, 22.59], [4.8, 10.41, 20.759], [8.298, 8.004, 20.627], [1.54, 8.765, 15.79], [6.609, 7.698, 18.85], [4.769, 9.372, 24.348], [4.772, 6.931, 24.413], [1.224, 5.252, 20.64], [6.519, 9.335, 22.395], [4.77, 4.118, 24.359], [10.022, 6.609, 22.588], [4.77, 1.676, 24.405], [10.022, 9.338, 22.393], [6.522, 8.081, 23.981], [5.024, 6.373, 18.749], [4.794, 5.191, 20.68], [3.022, 9.332, 22.394], [8.324, 6.6, 19.12], [10.006, 3.894, 20.265], [1.32, 2.739, 20.506], [4.625, 2.714, 20.239], [1.27, 5.492, 22.889], [10.022, 8.079, 23.975], [1.272, 4.118, 24.361], [1.271, 1.675, 24.407], [4.559, 7.932, 20.097], [3.022, 8.081, 23.981], [3.021, 1.359, 22.589], [9.963, 5.222, 18.709], [4.935, 1.106, 19.075], [10.022, 2.825, 23.988], [6.521, 2.824, 23.987], [6.698, 5.222, 18.922], [1.149, 1.331, 19.072], [8.27, 4.118, 24.363], [0.168, 6.633, 14.154], [3.02, 4.082, 22.405], [1.309, 7.913, 20.526], [10.009, 10.518, 18.794], [4.77, 0.243, 22.874], [1.267, 6.931, 24.41], [6.521, 1.359, 22.592], [8.325, 1.256, 19.174], [2.977, 4.053, 20.178], [8.271, 1.676, 24.409], [2.943, 9.106, 20.273], [1.241, 10.508, 20.707], [5.329, 6.955, 16.743], [4.02, 9.52, 16.537], [1.27, 9.37, 24.347], [1.141, 6.559, 18.912], [8.271, 0.246, 22.875], [6.574, 2.4, 18.667], [1.934, 0.95, 16.869], [6.496, 9.04, 20.297], [3.021, 2.825, 23.984], [9.074, 3.699, 14.207], [8.241, 2.7, 20.567], [7.697, 3.57, 16.775], [5.048, 4.39, 17.285], [6.073, 3.116, 16.787], [1.485, 6.194, 12.098], [3.625, 9.529, 12.972], [4.673, 5.214, 15.167], [2.889, 3.183, 15.561], [5.674, 3.05, 15.165], [9.129, 5.067, 15.868], [3.305, 0.176, 14.103], [3.054, 0.151, 18.878], [7.452, 10.328, 13.226], [5.246, 8.885, 13.328], [7.659, 7.727, 12.92], [4.529, 1.743, 17.141], [2.74, 6.36, 14.728], [2.512, 8.302, 12.882], [2.53, 9.613, 17.015], [0.855, 6.215, 16.724], [3.127, 2.439, 13.448], [1.333, 7.055, 15.317], [3.035, 5.639, 18.808]]}, "notes_on_the_results": {"known_limit": "Where our DFT code holds a lanthanide's 4f shell in the core, it uses pslibrary's PAW files with an added f projector. That projector was set by agreement with VASP, so a repeat in VASP isn't wholly independent. "}, "run_times": ["melt and quench of 2 cells with the learned potential PET-MAD, 64 runs (168 atoms): 2,203 to 5,305 s each on 4 vCPUs (AMD EPYC, Intel Xeon).", "r²SCAN relaxation in our DFT code, 128 runs (168 atoms): 153 to 782 s each on 16 vCPUs (AMD EPYC, Intel Xeon).", "HSE06 single point in our DFT code, 4 runs (168 atoms): 536 to 917 s each on 16 vCPUs (AMD EPYC)."]}